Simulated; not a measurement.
{"formula": "U4As3N4", "space_group": "Amm2", "property": "magnetic ground state among collinear orders", "method": {"name": "r²SCAN", "program": "dft", "known_error": "On compounds of Ce, Yb and the actinides in our tests, it told rightly whether a magnet has a net moment or is an antiferromagnet in 29 of 41, and gave moments to 30 of 43 that have no magnetic order. Its competing phases and elements may have used any of our builds. Put on one zero, their energies agreed within 0.13 meV per atom in nine of ten, but about one magnetic run in fifty ended in another state."}, "notes": ["The moments are spins alone, and a site's is that within a sphere whose radius is about 0.4 of its atom's shortest bond.", "A label such as U1 counts that element's sites, in the structure's order.", "The values with spin–orbit coupling rest on a further run, with no atom moved and the spins started along c. All the others leave it out. A small change in an actinide's spin doesn't show that the coupling matters little.", "The polarisation is averaged over about 0.1 eV.", "A partly filled 5f shell has several states in r²SCAN, and a calculation can end in one that is up to 0.1 eV per atom above the lowest, with another gap and another ranking of the magnetic orders. In our tests, r²SCAN's volumes for metals with moments on uranium ran from 4% too small to 7% too large. In our tests against measurement, r²SCAN bound U₂N₃ too strongly, by 0.12 to 0.15 eV per atom, though it had UN's formation energy right.", "The moments on uranium are the spins alone, without the orbital moment, which opposes the spin and is usually as large or larger. The real moments on uranium, and their order, may be quite different, and in many such metals they vanish.", "The fillings of the 5f orbitals in these states weren't compared, so some of the difference between them may not be a coupling of the spins.", "DFT can miss strong correlation in the 5f bands of uranium, so the real states at the Fermi level may be quite different.", "r²SCAN can give a metal moments that are too large, or that the real one lacks, and can choose the wrong order."], "caution": "Some of these results are doubtful; see the notes after them.", "values": {"magnetic_order": "ferromagnetic", "kind_of_order_is_decided_in_this_method": true, "net_moment_μB_per_formula_unit": 5.75, "magnetisation_T": 0.35, "site_moments_μB": {"U1": 1.43, "U2": 1.19, "U3": 1.25, "As1": -0.08, "As2": -0.1, "N1": -0.13, "N2": -0.12, "N3": -0.12}, "spin_polarisation_at_fermi_level_percent": 85, "with_spin_orbit": {"sizes_of_spin_moments_μB": {"U": {"from": 1.03, "to": 1.19}}, "net_spin_moment_μB_per_formula_unit": 4.97}, "without_it_on_the_same_k_points": {"sizes_of_spin_moments_μB": {"U": {"from": 1.16, "to": 1.4}}, "net_spin_moment_μB_per_formula_unit": 5.5}, "list_of_orders": [{"order": "parallel spins", "energy_meV_per_magnetic_atom": 0}, {"order": "spins opposed in none of the U2–U3 pairs at 3.59 Å, none of the U1–U3 pairs at 3.59 Å and all at 4.36 Å", "energy_meV_per_magnetic_atom": 29}, {"order": "spins opposed in 1/4 of the U2–U3 pairs at 3.59 Å, 1/4 of the U1–U3 pairs at 3.59 Å and 1/4 at 4.36 Å", "energy_meV_per_magnetic_atom": 29}, {"order": "spins opposed in all of the U2–U3 pairs at 3.59 Å, none of the U1–U3 pairs at 3.59 Å and all at 4.36 Å", "energy_meV_per_magnetic_atom": 46}]}, "structure": {"cell": {"a": 7.905, "b": 3.88, "c": 12.553}, "sites": [["U", "2a", 0, 0, 0], ["U", "2b", 0.5, 0, 0.0112], ["U", "4c", 0.24, 0, 0.6875], ["As", "2a", 0, 0, 0.3177], ["As", "4c", 0.328, 0, 0.3616], ["N", "2a", 0, 0, 0.5905], ["N", "2b", 0.5, 0, 0.6109], ["N", "4c", 0.2483, 0, 0.0952]], "relaxed_in": "r²SCAN", "starting_structure": "a guess, made by putting other elements into another crystal's structure, and relaxing or resizing it with learned potentials"}, "ground_state": {"method": "r²SCAN", "program": "dft", "energy_above_hull_meV_per_atom": 0}, "notes_on_the_results": {"notes": ["By their coarse meshes of k-points, the list's energies can be several meV off.", "This is the lowest state found from 15 collinear starts. The list's distances and energies, per U, are from rougher runs with fewer k-points, on the structure relaxed from parallel spins. With the two compared states relaxed and with the full k-points, the best other state of short period lies 28 meV per U higher. An order that turns over less often, as with two layers up and two down, or unevenly, as with one spin in four, lies closer to parallel spins, at +15.9 meV per U with the full k-points, but isn't counted as the best other state. The list leaves out further states, from +47 up.", "Spin–orbit coupling takes the ground state's density of states at the Fermi level from 0.51 to 0.70 per eV per atom. So large a change may come from a sharp peak, and is then unreliable."]}}